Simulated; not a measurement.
{"fragment": "AlH3(N(CH3)3)", "formula": "AlC3H12N", "covered_by": "Ni*, 21 in the cell, or 22.4 a nm²", "face": "NiAl(110)", "about": "Part of a network of reactions for the thermal atomic layer deposition of NiAl on itself. The slab was cut from the crystal at rev-vdW-DF2's lattice (a = 2.881 Å), and is 6.2 Å thick, with its lowest 50% of atoms held and Al and Ni outermost. In rev-vdW-DF2 it had the lowest surface energy of 8 endings of 5 low-index faces that aren't polar, each in its smallest cell, at chemical potentials midway between those of the film's equilibria with its two neighbouring solids. In rev-vdW-DF2's tests of this slab with Cl, CO and an adatom, a finer k-mesh than the energies' moved an energy of adsorption by up to 0.02 eV (1.2%), a wider cell (where the site was the same) by 0.01 eV (1.1%), and more held layers by 0.04 eV (2.9%), where the percentages are of those energies' mean size.", "method": "Plane-wave PAW DFT in our DFT code. rev-vdW-DF2 made the structures and vibrations, from starts that learned potentials proposed, and r²SCAN+rVV10, optB88-vdW and RPBE are single points on those structures. optB88-vdW is close kin to rev-vdW-DF2, so their agreement shows little. RPBE has no dispersion, so it binds large fragments too weakly, to the slab and to each other. A star marks what is adsorbed. Energies are electronic, with no zero-point energy unless they say so. PET-MAD ran with D3 dispersion. The slab is Al32Ni32, with its lowest 32 atoms held, in a cell of 0.94 nm² by 27.5 Å, with a dipole correction. Its k-mesh is 2×2 shifted for structures and 3×3 for energies, which are extrapolated from a Gaussian smearing of 0.2 eV. Each energy had a search for lower electronic states. rev-vdW-DF2's also tested for a magnet, and the other methods have spin only where it found one. But r²SCAN+rVV10, which favours magnets, was tried with spin on this layer in any case. In a bond or a structure the slab's atoms are marked (s) and the layer's (l), and z is from the slab's highest atom under the layer alone. Atoms count as bonded within 1.22 times the sum of their covalent radii plus 0.1 Å, and hollows of different stacking aren't told apart. Wavenumbers are with the slab held still, so by the reduced mass the stretch of a bond to one of its atoms is too low, by up to about half where that atom is much the lighter. The layer is held still too, so the stretch of a heavy atom's bond to one of its light atoms can be several times too low. The layer serves as the surface. Its atoms stay near their places in the lowest arrangement found in which all touch the slab, and none of the slab's moves by over about 1.8 Å. Each energy is taken against that layer alone. Whatever the equation names is added to the whole layer. Whether such a layer would form, or last at a process's temperature, isn't tested here.", "the_layer_alone_in_rev-vdW-DF2": {"copies_by_their_bonds": {"Ni to 1 Al and 1 Ni": 8, "Ni to 2 Al and 1 Ni": 6, "Ni to 1 Al": 4, "Ni to 2 Al and 2 Ni": 2, "Ni to 1 Ni": 1}, "contacts_of_bonding_length_between_copies": {"Ni–Ni": 63}}, "known_errors": ["Against 9 binding energies of H, O and small molecules on Ru, Rh and Ir, derived from measurements, the mean absolute error was 0.33 eV (29% of the mean size) in rev-vdW-DF2, 0.49 (43%) in r²SCAN+rVV10, 0.33 (29%) in optB88-vdW and 0.29 (25%) in RPBE. In rev-vdW-DF2, all of them were too strong. RPBE's error is mostly that of NH₃ and two alkanes, which it binds too weakly or not at all. In rev-vdW-DF2, 7 differences between them of over 0.2 eV (0.61 on average) were 25% off, and 100% had the right sign. So rev-vdW-DF2 missed our pass mark (0.2 eV and 25%, with differences under 50% off and 85% right in sign). Trends between faces are barely tested. No measured case had a halogen, a precursor or a large ligand, or was on Mo or a compound.", "In all 26 whole reactions that were checked against tabulated enthalpies (of metal halides, carbonyls and RuO₄), all four methods put the way from the gaseous precursor to the film too far uphill, by a mean 1.6 to 1.9 eV a molecule (47% to 57% of the mean size). Their spread doesn't show this error, and how it's shared among the steps is unknown.", "That check is of clean faces. Among spectators only two values were checked, water's binding among O on Ru and CO's barrier to burning among O on Rh (with 0.44 of a layer, against the measured 0.5), and the mean absolute error was 0.18 eV (20% of the mean size) in rev-vdW-DF2, 0.33 (37%) in r²SCAN+rVV10, 0.18 (21%) in optB88-vdW and 0.27 (30%) in RPBE. These are too few for a pass.", "A lower arrangement may exist. A fragment that is no step's reactant has seldom had such a start.", "Of 161 random states and tops on covered faces, a search twice as long from another seed found one lower by over 0.1 eV for 29 (18%), by 1.12 eV at most, and only a higher one for 25. It found one for 1 of the 2 that had none.", "In 14 random cases with no spin in the narrower cells, VASP's r²SCAN+rVV10 gave the saddles' heights over their two ends within 0.008 eV of this program's on average (1.0% of their mean size), and 0.04 eV at worst."], "search": "The learned potential PET-MAD relaxed 112 starts, and then 96 changes to the lowest. The starts brought the free molecule down onto the layer, and as that could bond its centre to the surface, 72 more were docked. Another learned potential relaxed the lowest again, with more starts. DFT relaxed 3 of the proposed structures.", "reaction": "AlH3(N(CH3)3)(g) → AlH3(N(CH3)3)*", "its_energy_eV": {"covered": {"rev-vdW-DF2": -3.1, "r²SCAN+rVV10": -3.43, "optB88-vdW": -2.97, "RPBE": -1.99, "range": "1.44 eV, 50% of their mean size (0.46 eV without RPBE)", "signs": "agree"}, "clean": {"rev-vdW-DF2": -1.94, "r²SCAN+rVV10": -2.34, "optB88-vdW": -1.83, "RPBE": -1.05}}, "rise_from_the_clean_face_eV": {"rev-vdW-DF2": -1.16, "r²SCAN+rVV10": -1.09, "optB88-vdW": -1.14, "RPBE": -0.93, "range": "0.23 eV, 21% of their mean size (0.07 eV without RPBE)", "signs": "agree"}, "in_rev-vdW-DF2": {"bonded": "Al to 4 Ni; H to 3 Ni; H to 1 Ni (×2)", "bonded_on_the_clean_face": "Al to 2 Al and 2 Ni; H to 1 Ni (×2)", "bonds_to_the_slab_Å": {"Al1–Ni(l)": [2.28, 2.34, 2.4, 2.7], "H15–Ni(l)": [1.64, 1.68, 1.77], "H16–Ni(l)": [1.6], "H17–Ni(l)": [1.6]}, "own_bonds_Å": {"Al1–N6": 2.04, "C2–N6": 1.49, "N6–C7": 1.49, "N6–C11": 1.49, "Al1–H16": 1.79, "Al1–H17": 1.76}, "bader_charge_e": 0.78, "bader_charges_e": {"Al1": 2.14, "C2": 0.27, "N6": -1.14, "C7": 0.28, "C11": 0.27}, "work_function_eV": {"the_layer_alone": 5.3, "with_it": 3.26}, "wavenumbers_cm-1": "50 56 66 112 159 194 244 249 293 305 316 355 399 411 420 448 514 618 799 970 976 982 990 1035 1066 1082 1086 1217 1218 1221 1225 1389 1391 1420 1422 1429 1430 1431 1447 1455 1460 1462 2916 2923 2932 2994 2999 3010 3030 3035 3040", "moment_of_the_cell_μB": {"the_layer_alone": 1.3, "with_it": 0}, "structure_Å": "Al1 0.00 0.00 3.73; C2 1.23 2.00 5.48; H3 0.24 2.47 5.46; H4 1.80 2.36 4.61; H5 1.75 2.26 6.41; N6 1.07 0.52 5.39; C7 0.30 0.03 6.57; H8 0.83 0.30 7.50; H9 -0.70 0.49 6.56; H10 0.20 -1.06 6.51; C11 2.42 -0.11 5.39; H12 2.32 -1.20 5.27; H13 3.00 0.28 4.54; H14 2.94 0.12 6.33; H15 1.67 -0.66 2.72; H16 -0.12 -1.75 4.08; H17 -1.46 0.92 4.10; Ni(l) -1.28 1.53 2.64; Ni(l) 0.76 0.18 1.46; Ni(l) -1.32 -0.66 1.46; Ni(l) 0.64 -1.99 2.69; Ni(l) 2.67 -1.24 1.57"}, "doubts": ["Some of these results are doubtful; see the notes after them."], "notes_on_the_results": {"doubts": ["AlH3(N(CH3)3)* has a moment in r²SCAN+rVV10 that differs from rev-vdW-DF2's by over 2 μB, so that energy may include the slab's own magnetism.", "In rev-vdW-DF2 1 of 3 starts of AlH3(N(CH3)3)* didn't stay as they were. The lowest of those became Al(N(CH3)3)* + 3 H*, 1.12 eV below the given state, which may be short-lived.", "On PET-MAD 71 of 112 starts of AlH3(N(CH3)3)* broke up, so it may split as it lands. Its state is only the lowest that stayed whole.", "The layer alone has a moment in r²SCAN+rVV10 and RPBE that differs from rev-vdW-DF2's by over 2 μB, so that energy may include the slab's own magnetism.", "The layer alone had the program's warning on its electronic state: unconfirmed state."]}, "run_times": ["a search for a fragment's layers with the learned potential PET-MAD (86 atoms): 1,406 s on 16 vCPUs (AMD EPYC).", "anneals by molecular dynamics, and relaxations with a learned potential, and not DFT (85 atoms): 86 s on one shared H100.", "relaxations with a learned potential, and not DFT, 2 runs (85 to 102 atoms): 1 to 56 s each on one shared H100.", "rev-vdW-DF2 relaxation of a slab in our DFT code, 8 runs (85 to 102 atoms): 142 to 1,084 s each on 16 vCPUs (AMD EPYC, Intel Xeon).", "rev-vdW-DF2 single point on a slab in our DFT code, with a search for lower electronic states, 4 runs (85 to 102 atoms): 185 to 504 s each on 16 vCPUs (AMD EPYC, Intel Xeon).", "a search for a fragment's poses with the learned potential PET-MAD (102 atoms): 1,392 s on 16 vCPUs (AMD EPYC).", "r²SCAN+rVV10 single point on a slab in our DFT code, with a search for lower electronic states, 2 runs (85 to 102 atoms): 458 to 2,721 s each on 16 vCPUs (Intel Xeon).", "optB88-vdW single point on a slab in our DFT code, with a search for lower electronic states, 2 runs (85 to 102 atoms): 58 to 2,156 s each on 16 vCPUs (AMD EPYC, Intel Xeon).", "RPBE single point on a slab in our DFT code, with a search for lower electronic states, 2 runs (85 to 102 atoms): 54 to 1,412 s each on 16 vCPUs (AMD EPYC, Intel Xeon).", "rev-vdW-DF2 force constants of an adsorbate by finite differences in our DFT code, 3 runs (102 atoms): 726 to 790 s each on 16 vCPUs (AMD EPYC).", "r²SCAN+rVV10 single point on a slab in our DFT code, with a search for lower electronic states (102 atoms): 1,111 s on 32 vCPUs (Intel Xeon)."]}